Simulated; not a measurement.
{"formula": "KLiYF5", "space_group": "P2_1/c", "property": "point defect", "of": {"defect": "Li vacancy"}, "method": {"name": "r²SCAN supercell at one k-point, searched from several starting structures in PBEsol, corrected for its size, and set against HSE06's band edges", "program": "VASP 6.6.1, with our DFT code for the band edges and the permittivity, and pydefect 0.10.1 for the correction"}, "notes": ["Charges from +1 to −1 were calculated, in a supercell of 96 atoms whose images lie 10.6 Å apart. There, at one mean-value k-point, away from Γ, VASP relaxed six defect structures with PBEsol, and then, with r²SCAN, the best at each charge that the defect held. A relaxation stops, often at its first step in the second functional, once it is predicted to gain under 4 meV more in the first or 8 meV in the second, and that gain is counted. One that runs out of steps may have up to 50 meV left. The size correction (after Kumagai and Oba) uses a static permittivity of 6.5 to 6.7 by axis.", "The remaining notes are on the crystal's structure and ground state.", "The gap of a halide in r²SCAN is typically 25 to 35% too narrow, by our tests."], "caution": "Some of these results are doubtful; see the notes after them.", "values": {"stable_charges": null, "transition_levels": null, "formation_energy_with_fermi_level_at_valence_band_top_eV": null, "formation_energy_with_fermi_level_in_mid_gap_eV": null}, "structure": {"cell": {"a": 6.447, "b": 11.697, "c": 6.269, "beta": 113.58}, "sites": [["K", "4e", 0.0551, 0.1508, 0.0408], ["Li", "4e", 0.4394, 0.745, 0.5391], ["Y", "4e", 0.3176, 0.5026, 0.18], ["F", "4e", 0.044, 0.5095, 0.8249], ["F", "4e", 0.276, 0.6966, 0.2218], ["F", "4e", 0.2908, 0.175, 0.7834], ["F", "4e", 0.3345, 0.5331, 0.549], ["F", "4e", 0.4619, 0.1058, 0.4627]], "relaxed_in": "r²SCAN", "starting_structure": "a measured one from the Crystallography Open Database"}, "ground_state": {"method": "r²SCAN", "program": "our DFT code", "energy_above_hull_meV_per_atom": 0, "magnetic_order": "none"}, "notes_on_the_results": {"notes": ["The band edges are HSE06's, by our DFT code, 9.6 eV apart. Aligned by the mean electrostatic potential, HSE06's valence-band top lies 1.06 eV below r²SCAN's, and its conduction-band bottom 0.31 eV above r²SCAN's, whose gap is 8.19 eV with the supercell's settings. Unless it is said below, a deep level stays put while those edges move, so its depth changes by that edge's shift.", "The defect's levels aren't settled, since at a charge of +1 a run didn't finish or didn't settle.", "The study goes on without counting those runs of the defect, so none of the numbers below is settled. As the Fermi level rises through the gap, the defect's charge goes from 0 to −1. (0/−1) lies 3.00 eV above the valence-band top and 6.57 eV below the conduction-band bottom: its hole traps itself on a pair of F that were 2.67 Å apart. That comes from the closed shell's own orbital, counted from the band edge, which avoids the self-interaction that spreads such a carrier. This level moves with that edge, so HSE06's shift is no part of its depth. A missing state could only deepen the acceptor level.", "At a charge of −1, its 4 nearest F (at first 1.84 to 1.96 Å away) move by 0.1 to 0.4 Å outwards. At a charge of 0 the defect has the trapped hole. It is shared by two F, which close from 2.67 to 1.97 Å and hold 59% and 37% of its orbital.", "Formation energy, not settled: −1.21 eV with the Fermi level in mid-gap (0.57 eV at the valence-band top and −6.00 eV at the conduction-band bottom), under the conditions of growth that favour the defect most, with a chemical potential, counted from the element at 0 K, of −5.27 eV for Li, in equilibrium with F₂ gas at 1000 K and 1 bar and solid KYF₄ (structure by analogy). Under the conditions that favour it least, it costs 4.96 eV more. Where the energy is below zero, the defect would form until it had moved the Fermi level.", "At a charge of 0 the defect can capture an electron from the conduction-band bottom, which frees 6.57 eV. Its luminescence isn't settled, since its levels aren't, so these numbers are only for information. The atoms then move, by 4.4 amu^½ Å in mass-weighted distance, and give 2.57 eV to phonons, so the emission peaks at 4.00 eV. Of that relaxation, 0.53 eV is the correction for the cell's size, mostly for the ions' polarisation beyond it. The motion and its forces are only those within the cell. By the forces that set off that motion, the phonons' mean energy is 53 meV, and so the Huang–Rhys factor is 49. That makes the band 0.87 eV wide at half its height in the cold, and 0.99 eV at 300 K. The two states' parabolas cross 1.6 eV up, which is the classical barrier to capture without light. Any error in HSE06's gap passes into these energies.", "At a charge of +1 at least one starting structure didn't settle, or rearranged the whole cell, and is left out."], "on_the_method": {"known_error": "This sort of defect wasn't checked systematically, but donors' levels deeper than 0.1 eV were 0.4 eV from measured ones on average, and anion vacancies' 0.6 eV; formation energies were 0.5 eV off for Schottky and Frenkel pairs, nearly all in halides, and a like calculation of neutral oxygen vacancies was 0.8 eV off."}}, "run_times": {"this_property": ["Our DFT code, r²SCAN single point (32 atoms, 24 k-points): 24 s on 4 vCPUs (Intel Xeon).", "Our DFT code, HSE06 single point with band energies (32 atoms, 12 k-points, bands at 3 k-points): 2.0 min on 16 vCPUs (Intel Xeon).", "Our DFT code, r²SCAN single point with band energies (32 atoms, 48 k-points, bands at 4 k-points): 14 s on 16 vCPUs (Intel Xeon).", "Our DFT code, r²SCAN DFPT Γ-point phonons, permittivity and Born charges with their ground state (32 atoms, 24 k-points, further k-points of its own for the field's response): 87 s on 16 vCPUs (AMD EPYC).", "pydefect, finite-size charge corrections, 14 runs: 2 to 3 s each on 4 vCPUs (AMD EPYC), summing to 37 s.", "Its runs, timed or not, include those on the perfect crystal, and any on an element, but not those behind its hull of competing phases."]}}